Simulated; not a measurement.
{"formula": "SrCu4Si", "space_group": "Cmmm", "property": "electric field gradients and quadrupole couplings", "method": {"name": "r²SCAN", "program": "dft", "known_error": "In our tests on 74 crystals, 83 quadrupole couplings of various elements lay typically 10% from the measured ones, and within 25% four times in five, though small ones can be far off."}, "notes": ["The gradients are for atoms at rest. Vzz is the tensor's principal value of largest size. A coupling is the size of eQVzz/h, for the isotope's tabulated quadrupole moment Q (Stone, IAEA, INDC(NDS)-0833, 2021). A site's number counts its element's sites in the structure's order."], "caution": "Some of these results are doubtful; see the notes after them.", "structure": {"cell": {"a": 5.373, "b": 8.715, "c": 4.023}, "sites": [["Sr", "2a", 0, 0, 0], ["Cu", "4f", 0.25, 0.25, 0.5], ["Cu", "4i", 0, 0.346, 0], ["Si", "2c", 0.5, 0, 0.5]], "relaxed_in": "r²SCAN", "starting_structure": "a calculated one from the Alexandria database"}, "values": {"sites": {"Sr": {"Vzz_1e21_V_per_m2": 5.82, "asymmetry": 0.37, "isotope": "87Sr", "quadrupole_coupling_size_MHz": 42.9, "highest_NQR_line_MHz": 7.08}, "Cu1": {"Vzz_1e21_V_per_m2": 4.0, "asymmetry": 0.24, "Vzz_axis": "at 65° to its shortest bond (to Si)", "isotope": "63Cu", "quadrupole_coupling_size_MHz": 21.3, "highest_NQR_line_MHz": 10.7}, "Cu2": {"Vzz_1e21_V_per_m2": -2.07, "asymmetry": 0.68, "Vzz_axis": "along c", "isotope": "63Cu", "quadrupole_coupling_size_MHz": 11.0, "highest_NQR_line_MHz": 5.9}, "Si": {"Vzz_1e21_V_per_m2": 2.39, "asymmetry": 0.82}}}, "ground_state": {"method": "r²SCAN", "program": "dft", "energy_above_hull_meV_per_atom": 47, "magnetic_order": "none"}, "notes_on_the_results": {"notes": ["By Löwdin's projections, Cu1's d orbitals hold 9.75 electrons, and dxy + dx²−y² − (dxz + dyz)/2 − dz² is −0.02, with z along the axis of Vzz; Cu2's d orbitals hold 9.74 electrons, and dxy + dx²−y² − (dxz + dyz)/2 − dz² is +0.05, with z along the axis of Vzz. These counts move charge from anions to cations, so they compare only between sites with like neighbours, and to about 0.03 electron. A positive imbalance makes Vzz more positive, but uneven p orbitals, which aren't counted, often outweigh it.", "At Sr and Si, a coarser mesh of k-points may change the gradient by up to a quarter, or by 0.04 × 10²¹ V/m² where it is small.", "Where the asymmetry is near 1, Vzz's sign and axis say little."]}, "run_times": {"this_property": ["r²SCAN single point with electric field gradients (6 atoms, 4,000 k-points): 20 s on 16 vCPUs (AMD EPYC).", "r²SCAN single point with electric field gradients (6 atoms, 1,920 k-points): 29 s on 4 vCPUs (AMD EPYC).", "r²SCAN single point (6 atoms, 864 k-points): 26 s on 4 vCPUs (AMD EPYC).", "Together these used 9.0 vCPU-minutes."]}}